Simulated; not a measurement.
{"formula": "NaMoF4", "space_group": "P2_1/c", "property": "orbital make-up of the electronic states", "method": {"name": "r²SCAN+U (U = 2.7 eV on Mo), with Löwdin's projections of the states", "program": "our DFT code", "known_error": "In our tests on eleven compounds of Cr to Ni, VASP's U, which acts on other orbitals than our DFT code's, gave the d states 1 to 9 points more of the valence edge, in one made the lowest empty state another band's, and moved the d states' centre up by up to 0.4 eV and the anion's p down by up to 0.6 in the five where those were compared, while another choice of orbitals often changes a share by 10 to 60% of itself."}, "notes": ["Our DFT code projects the states on free atoms' orbitals, made orthogonal by Löwdin's method, and our own script averages over energy, so counts and shares are approximate.", "A shell's centre is the mean energy of the middle 80% of its filled states, over all its element's atoms, and its marks are the means around their 10% and 90% points. Its count includes its share of the bonds, so a formally empty shell has one too.", "What a shell has below the lowest energy that is counted, as in the 2s bands of N, O and F, is left out, so its count can be short.", "Energies are from the valence-band top, and states are counted down to −12 eV. A shell may have gaps between its marks, so its centre is a mean and needn't be a level. Weight in a distant band can pull a mark far out, and the centre too.", "The U lowers the filled states of the shell that it acts on and raises the empty ones, so these figures depend on its size.", "The shares of the highest filled and the lowest empty state are means over any states that are degenerate with them. Those within 0.3 eV can differ, since a flatter band nearby can outweigh that state.", "The rest of the states lies in shells that aren't named, such as most elements' outer s, or in no orbital, as between the atoms. Most metals' empty p shells aren't projected on, so their neighbours' counts and shares take in part of that weight.", "The remaining notes are on the crystal's structure and ground state.", "The gap in r²SCAN+U may be too narrow, but a U on Mo or W can also open a gap in a crystal that is really a metal.", "r²SCAN+U can choose the wrong magnetic order, or give one to a crystal that really has none."], "caution": "The crystal's structure or ground state is in some doubt; see the notes after the results.", "structure": {"cell": {"a": 7.949, "b": 5.56, "c": 7.712, "beta": 99.43}, "sites": [["Na", "4e", 0.1533, 0.2412, 0.3565], ["Mo", "4e", 0.3293, 0.7453, 0.1938], ["F", "4e", 0.1051, 0.5762, 0.192], ["F", "4e", 0.2106, 0.0504, 0.1043], ["F", "4e", 0.3264, 0.6041, 0.9419], ["F", "4e", 0.4354, 0.0796, 0.805]], "relaxed_in": "r²SCAN+U (U = 2.7 eV on Mo)", "starting_structure": "a guess, made by putting other elements into another crystal's structure, and relaxing or resizing it with learned potentials"}, "values": {"filled_shells": {"Mo 4d": {"electrons_per_atom": 3.8, "centre_eV": -2.54, "lower_mark_eV": -6.2, "upper_mark_eV": -0.2}, "F 2p": {"electrons_per_atom": 5.7, "centre_eV": -4.39, "lower_mark_eV": -6.1, "upper_mark_eV": -2.9}}, "shares_within_0.3_eV_of_the_valence_band_top_percent": {"Mo 4d": 67, "F 2p": 30, "the rest": 3}, "shares_within_0.3_eV_of_the_conduction_band_bottom_percent": {"Mo 4d": 76, "F 2p": 9, "the rest": 15}, "shares_of_the_highest_filled_state_percent": {"Mo 4d": 65, "F 2p": 31, "the rest": 3}, "shares_of_the_lowest_empty_state_percent": {"Mo 4d": 77, "F 2p": 9, "the rest": 15}}, "ground_state": {"method": "r²SCAN+U", "program": "our DFT code", "energy_above_hull_meV_per_atom": 0, "magnetic_order": "antiferromagnetic"}, "notes_on_the_results": {"notes": ["The remaining notes are on the crystal's structure and ground state.", "The crystal's relaxation moved far from the starting structure."]}, "run_times": {"this_property": ["Our DFT code, r²SCAN+U single point with density of states (24 atoms, 80 k-points, 560-point k-mesh for the density of states, spin-polarised): 5.4 min on 16 vCPUs (Intel Xeon)."]}}